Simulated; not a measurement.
{"formula": "La3FeSb", "space_group": "Pm-3m", "property": "electric field gradients and quadrupole couplings", "method": {"name": "r²SCAN+rVV10", "program": "dft", "known_error": "In our tests on 74 crystals, 83 quadrupole couplings of various elements lay typically 10% from the measured ones, and within 25% four times in five, though small ones can be far off."}, "notes": ["The gradients are for atoms at rest. Vzz is the tensor's principal value of largest size. A coupling is the size of eQVzz/h, for the isotope's tabulated quadrupole moment Q (Stone, IAEA, INDC(NDS)-0833, 2021).", "Spin–orbit coupling is left out, which can move the gradients at and beside Sb. In our tests it moved some heavy elements' by next to nothing, and Bi's in Bi₂Se₃ by over half.", "The remaining notes are on the crystal's structure and ground state.", "r²SCAN puts the magnetic metals Cr, Fe and Co too low in energy beside many of their compounds, so one that has been made can seem unstable, most of all where that element is among its competing phases."], "structure": {"cell": {"a": 5.192}, "sites": [["La", "3c", 0, 0.5, 0.5], ["Fe", "1b", 0.5, 0.5, 0.5], ["Sb", "1a", 0, 0, 0]], "relaxed_in": "r²SCAN+rVV10", "starting_structure": "a calculated one from the Alexandria database"}, "values": {"sites": {"La": {"Vzz_1e21_V_per_m2": 19.4, "asymmetry": 0.0, "Vzz_axis": "along ⟨100⟩ (towards a neighbouring Fe)", "isotope": "139La", "quadrupole_coupling_size_MHz": 96.8, "highest_NQR_line_MHz": 20.7}, "Fe": {"Vzz_1e21_V_per_m2": 0.0}, "Sb": {"Vzz_1e21_V_per_m2": 0.0}}}, "ground_state": {"method": "r²SCAN+rVV10", "program": "dft", "energy_above_hull_meV_per_atom": 174, "magnetic_order": "none"}, "notes_on_the_results": {"notes": ["Among the atoms of La, Vzz lies along 3 different directions."]}, "run_times": {"this_property": ["r²SCAN+rVV10 single point with electric field gradients, 2 runs (5 atoms): 16 s (1,372 k-points) and 22 s (2,916 k-points) on 4 vCPUs (AMD EPYC)."]}}